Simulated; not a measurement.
{"formula": "TiSiS", "space_group": "P4/nmm", "property": "band gap", "method": {"name": "HSE06, without phonons or spin–orbit coupling", "program": "dft", "known_error": "In our tests HSE06 closed several narrow gaps, of up to 0.3 eV, and an optical one of 0.75 eV. A zero can also be false where the real crystal has a lower symmetry."}, "notes": ["The calculation keeps the crystal's symmetry, so it could miss a gap that needs orbitals or charges to order, or atoms to pair."], "values": {"band_gap_eV": 0.0}, "structure": {"origin_choice": 2, "cell": {"a": 3.415, "c": 7.655}, "sites": [["Ti", "2c", 0.25, 0.25, 0.2691], ["Si", "2a", 0.75, 0.25, 0], ["S", "2c", 0.25, 0.25, 0.6219]], "relaxed_in": "r²SCAN", "starting_structure": "a calculated one from the Alexandria database"}, "ground_state": {"method": "r²SCAN", "program": "dft", "energy_above_hull_meV_per_atom": 40, "band_gap_eV": 0.0, "magnetic_order": "none"}, "notes_on_the_results": {"notes": ["The valence and conduction bands overlap, by at least 0.25 eV."]}, "run_times": {"this_property": ["HSE06 single point with band energies (6 atoms, 216 k-points, bands at 12 k-points): 14 s on 16 vCPUs (AMD EPYC).", "HSE06 single point (6 atoms, 216 k-points): 12 s on 16 vCPUs (AMD EPYC).", "Together these used 6.9 vCPU-minutes."]}}